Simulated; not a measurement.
{"formula": "ZnO", "space_group": "P6_3mc", "property": "band gap under pressure", "method": {"name": "r²SCAN, from cells of slightly less and more volume with the shape and atoms relaxed, at 0 K", "program": "dft", "known_error": "In our tests of r²SCAN on nine mostly stiff crystals without moments, the gap's dE/d ln V was on average 1.0 eV from the measured one and its dE/dP 7 meV per GPa, though a soft crystal's error per GPa can be many times that."}, "notes": ["The remaining notes are on the crystal's structure and ground state.", "A crystal with this formula and space group has been made, but this one began from another, predicted structure, and needn't have the same arrangement of atoms.", "The gap of an oxide of Zn, Cd, In or tetravalent Sn in r²SCAN is often half the real one."], "values": {"gap_slope_with_pressure_meV_per_GPa": 9.6, "gap_slope_with_log_volume_eV": -1.45, "least_direct_gap_slope_with_log_volume_eV": -1.45, "hydrostatic_bulk_modulus_GPa": 150}, "measured": ["Measured on ZnO (wurtzite, P63mc): bulk modulus 142.56 GPa (single crystal, 298 K, adiabatic, Hill average, ultrasonic pulse).", "Measured on ZnO (wurtzite (B4), P63mc): bulk modulus 136 GPa (powder, 300 K, high-pressure XRD).", "Measured on ZnO (zincite, P63mc): bulk modulus 139.4 GPa (polycrystal, 298 K, adiabatic, 99% dense, ultrasonic interferometry).", "Measured on ZnO (wurtzite, P63mc): pressure slope of the gap 24.7 meV/GPa (6 K, A valence band).", "Measured on ZnO (wurtzite, P63mc): pressure slope of the gap 23.6 meV/GPa (powder, A-exciton ground state, micron-size particles, optical absorption)."], "structure": {"cell": {"a": 3.226, "c": 10.473}, "sites": [["Zn", "2a", 0, 0, 0], ["Zn", "2b", "1/3", "2/3", 0.2502], ["O", "2a", 0, 0, 0.1887], ["O", "2b", "1/3", "2/3", 0.4385]], "relaxed_in": "r²SCAN", "starting_structure": "a calculated one from the Open Quantum Materials Database"}, "ground_state": {"method": "r²SCAN", "program": "dft", "energy_above_hull_meV_per_atom": 0, "band_gap_eV": 1.18, "magnetic_order": "none"}, "notes_on_the_results": {"notes": ["With 2% less and more volume (steps of 0.02 in ln V), and the shape and atoms relaxed, the pressure changes by +3.14 and −2.87 GPa, which is a bulk modulus of 150 GPa. Each 1% of volume changes a by 0.34% and c by 0.33%.", "The r²SCAN gap changes by +29 meV when squeezed and by −29 meV when stretched, so dE/d ln V is −1.45 eV and dE/dP is 9.6 meV per GPa.", "The gap stays direct, so the least direct gap has nearly the same slope."]}, "run_times": {"this_property": ["r²SCAN relaxation in a fixed cell, 5 runs (8 atoms, 576 k-points): from 10 s (1 step) to 17 s (4 steps) on 4 vCPUs, summing to 71 s.", "r²SCAN single point with band energies, 3 runs (8 atoms, 147 k-points, bands at 44 k-points): 8 to 9 s each on 4 vCPUs, summing to 25 s.", "Together these used 6.4 vCPU-minutes."]}}